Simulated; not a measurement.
{"series": "Ti(CH3NCH2)* → Ti* + CH3NCH2*, on the clean faces of conductors", "what_changes": "the face", "about": "These values are gathered from the members' own records, and the series may have further members that aren't given here. A pair of members is compared in the methods that have both. The methods disagree on it if two put it in opposite orders, each by more than any stated margin, and it's otherwise too close to tell if one is within that margin. Signs are counted likewise. A percentage is null where the mean size is within the margin. Agreement between methods doesn't show that they're right.", "quantities": [{"quantity": "the reaction's energy, in eV", "methods_and_checks": ["Plane-wave PAW DFT. rev-vdW-DF2 made the structures and vibrations, from starts that learned potentials proposed, and r²SCAN+rVV10, optB88-vdW and RPBE are single points on those structures. optB88-vdW is close kin to rev-vdW-DF2, so their agreement shows little, and RPBE has no dispersion, so it binds large fragments too weakly. A star marks what is adsorbed. Each fragment is alone in its cell on a clean face, where a film that grows is crowded and rough. Energies are electronic, with no zero-point energy unless they say so. Against 9 binding energies of H, O and small molecules on Ru, Rh and Ir, derived from measurements, the mean absolute error was 0.33 eV (29% of the mean size) in rev-vdW-DF2, 0.49 (43%) in r²SCAN+rVV10, 0.33 (29%) in optB88-vdW and 0.29 (25%) in RPBE. In rev-vdW-DF2, all of them were too strong. RPBE's error is mostly that of NH₃ and two alkanes, which it binds too weakly or not at all. In rev-vdW-DF2, 7 differences between them of over 0.2 eV (0.61 on average) were 25% off, and 100% had the right sign. So rev-vdW-DF2 missed our pass mark (0.2 eV and 25%, with differences under 50% off and 85% right in sign). Trends between faces are barely tested. No measured case had a halogen, a precursor or a large ligand, or was on Mo or a compound. In all 26 whole reactions that were checked against tabulated enthalpies (of metal halides, carbonyls and RuO₄), all four methods put the way from the gaseous precursor to the film too far uphill, by a mean 1.6 to 1.9 eV a molecule (47% to 57% of the mean size). Their spread doesn't show this error, and how it's shared among the steps is unknown."], "members": [{"member": "Al₃Ti(110)", "rev-vdW-DF2": 1.18, "r²SCAN+rVV10": 1.27, "optB88-vdW": 1.13, "RPBE": 1.35}, {"member": "C49-TiSi₂(021)", "rev-vdW-DF2": 0.4, "r²SCAN+rVV10": 0.37, "optB88-vdW": 0.44, "RPBE": 0.78}, {"member": "C54-TiSi₂(111)", "rev-vdW-DF2": 0.1, "r²SCAN+rVV10": -0.03, "optB88-vdW": 0.16, "RPBE": 0.44}, {"member": "C54-TiSi₂(131)", "rev-vdW-DF2": 0.35, "r²SCAN+rVV10": 0.35, "optB88-vdW": 0.38, "RPBE": 0.56}, {"member": "TiN(100)", "rev-vdW-DF2": 1.61, "r²SCAN+rVV10": 1.9, "optB88-vdW": 1.57, "RPBE": 1.6}, {"member": "TiSi(210)", "rev-vdW-DF2": 0.77, "r²SCAN+rVV10": 0.71, "optB88-vdW": 0.83, "RPBE": 0.93}, {"member": "Ti₅Si₃(0001)", "note": "Ti(CH3NCH2)* has no spin in r²SCAN+rVV10, which would make the slab a stronger magnet. Its energy includes rev-vdW-DF2's change with spin less the clean slab's, of -0.08 eV. Ti* has no spin in r²SCAN+rVV10, which would make the slab a stronger magnet. Its energy includes rev-vdW-DF2's change with spin less the clean slab's, of -0.09 eV. CH3NCH2* has no spin in r²SCAN+rVV10, which would make the slab a stronger magnet. Its energy includes rev-vdW-DF2's change with spin less the clean slab's, of -0.02 eV. CH3NCH2* had the program's warning on its electronic state: unconfirmed state.", "rev-vdW-DF2": 0.24, "r²SCAN+rVV10": 0.26, "optB88-vdW": 0.29, "RPBE": 0.44}, {"member": "γ-TiAl(110)", "note": "Ti* has a moment, but r²SCAN+rVV10 would make the whole slab a magnet. So that method ran without spin, and its energy includes rev-vdW-DF2's change with spin, of -0.03 eV.", "rev-vdW-DF2": 1.03, "r²SCAN+rVV10": 1.15, "optB88-vdW": 1.06, "RPBE": 1.29}], "agreement": {"margin": 0.05, "all methods but RPBE": {"on_each_member's_sign": {"agree": 7, "disagree": 0, "too_close_to_tell": 1}, "on_each_pair's_order": {"agree": 27, "disagree": 0, "too_close_to_tell": 1}}, "all methods": {"on_each_member's_sign": {"agree": 7, "disagree": 0, "too_close_to_tell": 1}, "on_each_pair's_order": {"agree": 26, "disagree": 0, "too_close_to_tell": 2}}, "r²SCAN+rVV10 against rev-vdW-DF2": {"on_each_member's_sign": {"agree": 7, "disagree": 0, "too_close_to_tell": 1}, "on_each_pair's_order": {"agree": 27, "disagree": 0, "too_close_to_tell": 1}, "mean_difference": 0.0375, "mean_absolute_difference_as_percent_of_the_mean_size": 13.0, "mean_absolute_difference_in_changes_between_members_as_percent_of_their_mean_size": 23.9}, "optB88-vdW against rev-vdW-DF2": {"on_each_member's_sign": {"agree": 8, "disagree": 0}, "on_each_pair's_order": {"agree": 27, "disagree": 0, "too_close_to_tell": 1}, "mean_difference": 0.0225, "mean_absolute_difference_as_percent_of_the_mean_size": 6.3, "mean_absolute_difference_in_changes_between_members_as_percent_of_their_mean_size": 7.6}, "RPBE against rev-vdW-DF2": {"on_each_member's_sign": {"agree": 8, "disagree": 0}, "on_each_pair's_order": {"agree": 26, "disagree": 0, "too_close_to_tell": 2}, "mean_difference": 0.214, "mean_absolute_difference_as_percent_of_the_mean_size": 30.5, "mean_absolute_difference_in_changes_between_members_as_percent_of_their_mean_size": 22.1}}}, {"quantity": "the barrier, as the rise from the reactants to the highest of them, the top and the products, in eV", "methods_and_checks": ["Plane-wave PAW DFT. rev-vdW-DF2 made the structures and vibrations, from starts that learned potentials proposed, and r²SCAN+rVV10, optB88-vdW and RPBE are single points on those structures. optB88-vdW is close kin to rev-vdW-DF2, so their agreement shows little, and RPBE has no dispersion, so it binds large fragments too weakly. A star marks what is adsorbed. Each fragment is alone in its cell on a clean face, where a film that grows is crowded and rough. Energies are electronic, with no zero-point energy unless they say so. Against 15 barriers of small molecules on Ru, Rh, Ir and NiAl, derived from measurements (three are those of functionals that match molecular beams, one of them RPBE), the mean absolute error was 0.41 eV (46% of the mean size) in rev-vdW-DF2, 0.50 (55%) in r²SCAN+rVV10, 0.35 (39%) in optB88-vdW and 0.16 (18%) in RPBE. On average rev-vdW-DF2 put the 7 from the gas 0.56 eV (77%) too low, the 5 splittings on the surface 0.29 eV (31%) too low and the 3 recombinations 0.28 eV (22%) too high. In rev-vdW-DF2, 29 differences between them of over 0.2 eV (0.87 on average) were 58% off, and 86% had the right sign. So rev-vdW-DF2 missed our pass mark (0.2 eV and 25%, with differences under 50% off and 85% right in sign). RPBE met it. Trends between faces are barely tested. No measured case had a halogen, a precursor or a large ligand, or was on Mo or a silicide. In all 26 whole reactions that were checked against tabulated enthalpies (of metal halides, carbonyls and RuO₄), all four methods put the way from the gaseous precursor to the film too far uphill, by a mean 1.6 to 1.9 eV a molecule (47% to 57% of the mean size). Their spread doesn't show this error, and how it's shared among the steps is unknown."], "members": [{"member": "Al₃Ti(110)", "rev-vdW-DF2": 1.4, "r²SCAN+rVV10": 1.47, "optB88-vdW": 1.36, "RPBE": 1.5}, {"member": "C49-TiSi₂(021)", "note": "The top moves an atom of the slab by 0.84 Å, so it doesn't simply lie on the face as that was cut.", "rev-vdW-DF2": 1.19, "r²SCAN+rVV10": 1.26, "optB88-vdW": 1.19, "RPBE": 1.58}, {"member": "C54-TiSi₂(111)", "note": "On a rigid slab the saddle has no imaginary mode, so its lowest one is left out of the rates. ", "rev-vdW-DF2": 0.89, "r²SCAN+rVV10": 0.95, "optB88-vdW": 0.86, "RPBE": 0.98}, {"member": "C54-TiSi₂(131)", "note": "In DFT a rough band between a minimum of the reactants and one of the products showed no saddle above both, so the top is the highest minimum on it.", "rev-vdW-DF2": 0.7, "r²SCAN+rVV10": 0.72, "optB88-vdW": 0.69, "RPBE": 0.78}, {"member": "TiN(100)", "rev-vdW-DF2": 1.63, "r²SCAN+rVV10": 1.9, "optB88-vdW": 1.59, "RPBE": 1.71}, {"member": "TiSi(210)", "rev-vdW-DF2": 1.25, "r²SCAN+rVV10": 1.2, "optB88-vdW": 1.24, "RPBE": 1.32}, {"member": "Ti₅Si₃(0001)", "note": "Ti(CH3NCH2)* has no spin in r²SCAN+rVV10, which would make the slab a stronger magnet. Its energy includes rev-vdW-DF2's change with spin less the clean slab's, of -0.08 eV. Ti* has no spin in r²SCAN+rVV10, which would make the slab a stronger magnet. Its energy includes rev-vdW-DF2's change with spin less the clean slab's, of -0.09 eV. CH3NCH2* has no spin in r²SCAN+rVV10, which would make the slab a stronger magnet. Its energy includes rev-vdW-DF2's change with spin less the clean slab's, of -0.02 eV. CH3NCH2* had the program's warning on its electronic state: unconfirmed state. The top has no spin in r²SCAN+rVV10, which would make the slab a stronger magnet. Its energy includes rev-vdW-DF2's change with spin less the clean slab's, of -0.07 eV.", "rev-vdW-DF2": 0.64, "r²SCAN+rVV10": 0.71, "optB88-vdW": 0.66, "RPBE": 0.72}, {"member": "γ-TiAl(110)", "note": "Ti* has a moment, but r²SCAN+rVV10 would make the whole slab a magnet. So that method ran without spin, and its energy includes rev-vdW-DF2's change with spin, of -0.03 eV. The top moves an atom of the slab by 0.86 Å, so it doesn't simply lie on the face as that was cut. The top has a moment, but r²SCAN+rVV10 would make the whole slab a magnet. So that method ran without spin, and its energy includes rev-vdW-DF2's change with spin, of -0.02 eV. ", "rev-vdW-DF2": 1.69, "r²SCAN+rVV10": 1.94, "optB88-vdW": 1.69, "RPBE": 1.87}], "agreement": {"margin": 0.05, "all methods but RPBE": {"on_each_member's_sign": {"agree": 8, "disagree": 0}, "on_each_pair's_order": {"agree": 25, "disagree": 1, "too_close_to_tell": 2}}, "all methods": {"on_each_member's_sign": {"agree": 8, "disagree": 0}, "on_each_pair's_order": {"agree": 24, "disagree": 2, "too_close_to_tell": 2}}, "r²SCAN+rVV10 against rev-vdW-DF2": {"on_each_member's_sign": {"agree": 8, "disagree": 0}, "on_each_pair's_order": {"agree": 25, "disagree": 1, "too_close_to_tell": 2}, "mean_difference": 0.095, "mean_absolute_difference_as_percent_of_the_mean_size": 9.2, "mean_absolute_difference_in_changes_between_members_as_percent_of_their_mean_size": 25.2}, "optB88-vdW against rev-vdW-DF2": {"on_each_member's_sign": {"agree": 8, "disagree": 0}, "on_each_pair's_order": {"agree": 26, "disagree": 0, "too_close_to_tell": 2}, "mean_difference": -0.0137, "mean_absolute_difference_as_percent_of_the_mean_size": 1.6, "mean_absolute_difference_in_changes_between_members_as_percent_of_their_mean_size": 5.2}, "RPBE against rev-vdW-DF2": {"on_each_member's_sign": {"agree": 8, "disagree": 0}, "on_each_pair's_order": {"agree": 26, "disagree": 2}, "mean_difference": 0.134, "mean_absolute_difference_as_percent_of_the_mean_size": 11.4, "mean_absolute_difference_in_changes_between_members_as_percent_of_their_mean_size": 20.7}}}]}